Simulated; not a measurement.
{"formula": "Ba3In2Ge4", "space_group": "C2/m", "property": "optical response and colour of a metal", "method": {"name": "r²SCAN", "program": "dft", "known_error": "In our tests on 21 metals, its reflectance near 633 nm missed the measured one by 4 percentage points in the median, but by 19 to 28 in copper, TiN and AuAl₂, and in an earlier test by 38 in VN."}, "notes": ["The spectrum is that of independent particles, without local fields or spin–orbit coupling. The free electrons' damping isn't calculated, but taken as 0.1 eV. The transitions between bands are smeared by 0.1 eV, and their lifetimes, which would smooth peaks and dips, are left out.", "A reflectance is a flat surface's at normal incidence, and the colour is that of its mirror reflection in daylight. They and ε are means over polarisations. The film is free-standing and has that mean ε, and the sunlight is AM1.5G. The sphere is far smaller than the wavelength, and a value for a range is a mean over photon energy.", "The lowest plasmon is taken as the first energy at which ε₁ rises through zero with an ε₂ under 2, or under 5 if that zero is sharp. The strongest peak of energy loss can lie far higher. Over 8 eV ε₁ often grazes zero, so the plasmon can be many eV wide, and another zero could have counted. Its energy hasn't been tested against measurement."], "values": {"unscreened_plasma_energy_of_free_electrons_eV": 3.3, "least_unscreened_plasma_energy_over_polarisations_eV": 2.85, "polarisation_of_plasmon_and_onset": "in the direction in which the crystal conducts best", "lowest_plasmon_eV": 10.81, "interband_onset_eV": null, "reflectance_percent": {"450 nm": 42, "550 nm": 42, "633 nm": 39, "650 nm": 39}, "permittivity_at_633_nm": {"ε1": 8.6, "ε2": 13}, "interband_ε2": {"0.5 eV": 18, "0.75 eV": 12, "1 eV": 10, "1.25 eV": 9.1, "1.5 eV": 10, "2 eV": 13, "3 eV": 14, "5 eV": 7.6}, "colour_CIELAB": {"L*": 71, "a*": -2, "b*": -1, "C*": 2}, "sunlight_absorbed_by_an_opaque_piece_percent": 57, "daylight_through_a_10_nm_film_percent": 31, "width_of_hyperbolic_range_eV": 0.0, "absorption_of_a_small_sphere_in_water_um2_per_um3": {"400 to 700 nm": 13, "700 to 1350 nm": 8.1}, "mean_interband_ε2_from_800_to_2500_nm": 11}, "structure": {"cell": {"a": 12.987, "b": 4.533, "c": 9.317, "beta": 92.32}, "sites": [["Ba", "2a", 0, 0, 0], ["Ba", "4i", 0.3372, 0, 0.3296], ["In", "4i", 0.3688, 0, 0.7027], ["Ge", "4i", 0.0314, 0, 0.373], ["Ge", "4i", 0.2972, 0, 0.9741]], "relaxed_in": "r²SCAN", "starting_structure": "a calculated one from the Alexandria database"}, "ground_state": {"method": "r²SCAN", "program": "dft", "energy_above_hull_meV_per_atom": 52, "magnetic_order": "none"}, "notes_on_the_results": {"notes": ["The free electrons' plasma energy is 3.30 eV (3.8 along b, 3.2 at 18° from c and 2.8 at 16° from a). The plasmon is given for light polarised in the direction in which the crystal conducts best. That polarisation's ε₁ first rises through zero at 1.09 eV, but with an ε₂ of 11 that is too damped to count as a plasmon. The lowest zero that is sharp, or has little loss, is the plasmon at 10.81 eV.", "Up to 8 eV, the mean ε₂ of the transitions between bands has a local peak of 14 at 2.4 eV. For light polarised in the direction in which the crystal conducts best, the ε₂ of the transitions between bands is already over 1 at 0.3 eV, the lowest energy that is looked at, so no onset is given. A clear window, in which it stays under 1 just above the plasmon, is looked for only where the plasmon lies under 5 eV.", "At 633 nm, by axis, ε is 6.9 + 6.9i at 24° from a, 8.8 + 17i at 22° from c and 10 + 14i along b. Depending on the polarisation, the reflectance runs from 29 to 46%, a contrast of 17 points.", "Between 0.5 and 5 eV, a small sphere of it in water absorbs with its most prominent peak at 1.05 eV, where its cross-section for each volume is 11 μm² per μm³ and ε is −1.2 + 5.6i for the polarisation that absorbs most. By 5 eV that cross-section has risen further, to 74. The sphere's plasmon needs ε₁ near −3.5 and a small ε₂.", "From 3.04 eV to 5.14 eV, ε₁ is negative for one polarisation and positive for another, and that is the widest of several such stretches. But to count as hyperbolic it has to be larger in size than ε₂ in both, and no such range is 0.05 eV wide. Within that stretch it comes nearest at 4.12 eV, where ε is −4.9 + 9.5i along b and 5.1 + 9.5i at 34° from a."]}, "run_times": {"this_property": ["r²SCAN single point with independent-particle optics (9 atoms, 240 k-points, 147 bands, k·p interpolation between the k-points): 45 s on 16 vCPUs (Intel Xeon)."]}}